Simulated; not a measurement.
{"material": "amorphous La₀.₈P₀.₂O₁.₇ on 4H-SiC", "family": "amorphous insulators on GaN and silicon carbide", "design": {"channel": "4H-SiC", "host": "La", "guest": "P", "share": 0.2, "nitrogen": 0}, "what": "one cell of amorphous La₀.₈P₀.₂O₁.₇", "formula": "La29O61P7", "method": "Quenched from the melt with the learned potential PET-MAD, which also gave the vibrations, and relaxed with its cell in r²SCAN (our DFT code). The gap with vibrations is from one snapshot, so its difference from the gap at rest is noisy. A gap is at Γ. It passes over one filled level for every 20 anions, and up to as many empty ones that are spread over fewer than ten atoms. The optical permittivity is from r²SCAN in VASP.", "check_against_measurements": {"summary": "Barriers for holes were compared with 18 photoemission values from three groups, mostly of simple oxides on GaN. A change of insulator within one group's values was 0.63 eV off, against 1.03 eV for predicting no change, but among the metal oxides alone it was hardly better than predicting no change. Barriers for electrons failed the same check (1.6 eV off, no better than no change), and oxynitrides, the interface's own dipole and the other properties are unchecked.", "properties": {"barrier for holes": {"bar": "missed, with an error in a change of 0.63 eV, where 0.5 was allowed and predicting no change gives 1.03", "least_change_taken_as_resolved": "0.65 eV"}}, "failed": {"barrier for electrons": "an error in a change of 1.63 eV, against a bar of 0.50 and 1.60 for predicting no change"}}, "known_limit": "Against 12 measured cases on GaN and SiC, ten of this method's conduction edges were within about 0.8 eV, as often high as low. MgO's was about 3 eV too low, and that of an oxide of Al and Ti 1.5 eV too high. So a change in the barrier for electrons between insulators was no better than predicting none.", "caveats": ["By our own rule, a cell is partly crystallised if its cations' strongest Bragg peak is over half a perfect crystal's. Glassy ones have 0.15 to 0.4 of it, and some lie between.", "The hybrid's gaps of these glasses can miss those of real films by about 2 eV either way. Silica's is 9.9 eV against a measured 8.9 (Afanas'ev and Stesmans, 2000), and MgO's barriers on GaN are 2.3 eV for holes and 0.1 for electrons, against a measured 1.2 and 2.8 (Supardan and colleagues, 2019)."], "quench_ps": 14.1, "partly_crystallised": true, "density_g_cm3": 5.276, "optical_permittivity_zz": 3.495, "gap_ev": {"r2scan": 4.096, "hse06": 5.105, "dielectric_dependent_pbe0": 6.159, "dielectric_dependent_pbe0_with_vibrations": 5.725}, "cations": {"La": {"anions_around": 6.69, "median_bond_angstrom": 2.491}, "P": {"anions_around": 4.0, "median_bond_angstrom": 1.542}}, "largest_force_left_ev_angstrom": 0.051, "structure_from_learned_potential": {"lattice_angstrom": [[11.79, 0.0, 0.0], [0.0, 11.79, 0.0], [0.0, 0.0, 11.79]], "sites_fractional": [["La", 0.09, 0.4047, 0.0368], ["O", 0.455, 0.6042, 0.5695], ["O", 0.7842, 0.8768, 0.7125], ["P", 0.8956, 0.2352, 0.8291], ["La", 0.1105, 0.0547, 0.0215], ["La", 0.8154, 0.0347, 0.5509], ["La", 0.272, 0.2467, 0.7522], ["La", 0.6081, 0.224, 0.2557], ["O", 0.8832, 0.6979, 0.6646], ["O", 0.7694, 0.2275, 0.8688], ["O", 0.4554, 0.5417, 0.1633], ["La", 0.2782, 0.5664, 0.2743], ["O", 0.1072, 0.935, 0.2056], ["O", 0.597, 0.4025, 0.9048], ["O", 0.7799, 0.2323, 0.124], ["La", 0.9341, 0.2029, 0.2671], ["La", 0.3029, 0.898, 0.272], ["O", 0.2834, 0.0383, 0.6442], ["La", 0.5767, 0.8989, 0.7527], ["P", 0.7802, 0.7702, 0.6355], ["O", 0.6361, 0.0353, 0.154], ["O", 0.0693, 0.5688, 0.204], ["O", 0.1662, 0.5966, 0.4357], ["O", 0.049, 0.8771, 0.9455], ["P", 0.9817, 0.9377, 0.2407], ["La", 0.4036, 0.3885, 0.9977], ["O", 0.8958, 0.2358, 0.6978], ["O", 0.8836, 0.5345, 0.1134], ["La", 0.5829, 0.2339, 0.769], ["La", 0.0228, 0.8374, 0.7549], ["La", 0.755, 0.388, 0.0109], ["O", 0.6606, 0.8588, 0.281], ["O", 0.5203, 0.2495, 0.417], ["O", 0.2317, 0.8572, 0.7412], ["La", 0.2671, 0.2295, 0.2513], ["La", 0.44, 0.3951, 0.5337], ["O", 0.1052, 0.5877, 0.94], ["La", 0.4614, 0.0749, 0.5125], ["O", 0.4199, 0.2195, 0.888], ["O", 0.5138, 0.0047, 0.3198], ["La", 0.2867, 0.7406, 0.5503], ["O", 0.4767, 0.8697, 0.5697], ["O", 0.9608, 0.9936, 0.357], ["O", 0.9392, 0.3463, 0.8828], ["O", 0.7663, 0.8505, 0.0239], ["P", 0.9463, 0.5285, 0.2301], ["La", 0.2179, 0.5373, 0.7841], ["O", 0.7862, 0.8109, 0.5106], ["O", 0.9407, 0.4891, 0.5224], ["O", 0.6419, 0.0745, 0.6299], ["O", 0.397, 0.4301, 0.7353], ["O", 0.2547, 0.4076, 0.14], ["La", 0.4417, 0.7132, 0.0178], ["O", 0.4531, 0.2317, 0.1386], ["La", 0.7691, 0.7335, 0.1615], ["La", 0.8036, 0.363, 0.556], ["O", 0.8126, 0.2051, 0.4358], ["O", 0.2963, 0.3923, 0.3828], ["O", 0.6672, 0.7079, 0.6515], ["O", 0.4927, 0.8816, 0.1477], ["O", 0.3762, 0.5723, 0.9135], ["O", 0.6118, 0.0477, 0.8921], ["O", 0.9558, 0.406, 0.2711], ["O", 0.2978, 0.0716, 0.3835], ["O", 0.8855, 0.6064, 0.3121], ["La", 0.9961, 0.6753, 0.4866], ["O", 0.2834, 0.049, 0.1151], ["La", 0.5614, 0.7309, 0.4574], ["La", 0.7766, 0.039, 0.9951], ["O", 0.0879, 0.2196, 0.1327], ["La", 0.131, 0.0388, 0.4885], ["O", 0.9245, 0.0177, 0.153], ["La", 0.4482, 0.0733, 0.0115], ["O", 0.9413, 0.8154, 0.2339], ["O", 0.1174, 0.6856, 0.6538], ["O", 0.9549, 0.1308, 0.8806], ["La", 0.1138, 0.3982, 0.4738], ["O", 0.219, 0.3689, 0.9002], ["O", 0.5297, 0.7419, 0.8532], ["P", 0.5785, 0.9424, 0.2263], ["O", 0.6298, 0.4186, 0.1841], ["O", 0.9896, 0.9748, 0.6184], ["O", 0.2011, 0.051, 0.8354], ["O", 0.1793, 0.8579, 0.4376], ["O", 0.6197, 0.6067, 0.2874], ["O", 0.6337, 0.5998, 0.0755], ["La", 0.0889, 0.7308, 0.0639], ["O", 0.0955, 0.2148, 0.3879], ["O", 0.2686, 0.7371, 0.1317], ["La", 0.5403, 0.5556, 0.7625], ["O", 0.3847, 0.7329, 0.3655], ["O", 0.1878, 0.3856, 0.6452], ["P", 0.2785, 0.9763, 0.7606], ["O", 0.4304, 0.2227, 0.6363], ["O", 0.3941, 0.971, 0.8199], ["P", 0.5841, 0.5401, 0.1827], ["O", 0.634, 0.3976, 0.6382]]}, "structure_after_r2scan": {"lattice_angstrom": [[12.132, 0.07, -0.325], [0.07, 11.802, 0.086], [-0.325, 0.086, 11.486]], "sites_fractional": [["La", 0.0993, 0.3986, 0.035], ["O", 0.4573, 0.6101, 0.5736], ["O", 0.7996, 0.8776, 0.7179], ["P", 0.8903, 0.2416, 0.8305], ["La", 0.1099, 0.0563, 0.0194], ["La", 0.8144, 0.0526, 0.5678], ["La", 0.2855, 0.2519, 0.7445], ["La", 0.6205, 0.2121, 0.2669], ["O", 0.8862, 0.7135, 0.6232], ["O", 0.7702, 0.2389, 0.8746], ["O", 0.4594, 0.5332, 0.1751], ["La", 0.283, 0.5655, 0.2782], ["O", 0.1045, 0.9272, 0.1988], ["O", 0.5998, 0.414, 0.913], ["O", 0.7698, 0.2227, 0.1268], ["La", 0.9388, 0.2032, 0.2627], ["La", 0.2988, 0.8982, 0.2716], ["O", 0.2948, 0.0455, 0.6541], ["La", 0.5963, 0.8916, 0.7786], ["P", 0.7803, 0.785, 0.6243], ["O", 0.6329, 0.022, 0.1672], ["O", 0.062, 0.5555, 0.2084], ["O", 0.1745, 0.5973, 0.4367], ["O", 0.0538, 0.8748, 0.9412], ["P", 0.9849, 0.9346, 0.237], ["La", 0.4086, 0.3875, 0.0045], ["O", 0.878, 0.2428, 0.6954], ["O", 0.8914, 0.5773, 0.0753], ["La", 0.5871, 0.2375, 0.7708], ["La", 0.0245, 0.8328, 0.7459], ["La", 0.7567, 0.393, 0.0245], ["O", 0.6447, 0.8224, 0.2583], ["O", 0.4873, 0.2353, 0.3912], ["O", 0.2261, 0.8679, 0.74], ["La", 0.3063, 0.2288, 0.2647], ["La", 0.4576, 0.3997, 0.5235], ["O", 0.1094, 0.5858, 0.9357], ["La", 0.4626, 0.0652, 0.5216], ["O", 0.4294, 0.2273, 0.8857], ["O", 0.5208, 0.9684, 0.3371], ["La", 0.2906, 0.7405, 0.556], ["O", 0.477, 0.8674, 0.5875], ["O", 0.9716, 0.9949, 0.3527], ["O", 0.9396, 0.3488, 0.8849], ["O", 0.7459, 0.8666, 0.9825], ["P", 0.9352, 0.5356, 0.2002], ["La", 0.2127, 0.5349, 0.7807], ["O", 0.7546, 0.8465, 0.5062], ["O", 0.9482, 0.489, 0.4979], ["O", 0.6447, 0.0753, 0.6389], ["O", 0.3908, 0.4309, 0.7191], ["O", 0.2637, 0.4045, 0.1473], ["La", 0.4424, 0.705, 0.0291], ["O", 0.4598, 0.2256, 0.1389], ["La", 0.7742, 0.7498, 0.1247], ["La", 0.8025, 0.3808, 0.5421], ["O", 0.7914, 0.217, 0.422], ["O", 0.2981, 0.3927, 0.3953], ["O", 0.68, 0.7134, 0.654], ["O", 0.4754, 0.8896, 0.1393], ["O", 0.3788, 0.5738, 0.9081], ["O", 0.6041, 0.0613, 0.8948], ["O", 0.9172, 0.4066, 0.2026], ["O", 0.2975, 0.0647, 0.3909], ["O", 0.875, 0.6019, 0.2891], ["La", 0.0061, 0.6763, 0.4615], ["O", 0.283, 0.0558, 0.1219], ["La", 0.5575, 0.7407, 0.4615], ["La", 0.7702, 0.0571, 0.998], ["O", 0.0766, 0.2182, 0.1284], ["La", 0.1331, 0.0354, 0.4945], ["O", 0.9239, 0.0124, 0.1435], ["La", 0.439, 0.0727, 0.0086], ["O", 0.9415, 0.8134, 0.2373], ["O", 0.1199, 0.686, 0.6497], ["O", 0.9463, 0.132, 0.8792], ["La", 0.1191, 0.398, 0.4748], ["O", 0.2296, 0.3634, 0.9046], ["O", 0.5465, 0.7305, 0.8744], ["P", 0.5711, 0.925, 0.2263], ["O", 0.6314, 0.4081, 0.1947], ["O", 0.9921, 0.983, 0.619], ["O", 0.232, 0.056, 0.8541], ["O", 0.1774, 0.8546, 0.438], ["O", 0.596, 0.5536, 0.3472], ["O", 0.6371, 0.6085, 0.1318], ["La", 0.0891, 0.7251, 0.0611], ["O", 0.0791, 0.2148, 0.4078], ["O", 0.2679, 0.7297, 0.1325], ["La", 0.5349, 0.5596, 0.7653], ["O", 0.3801, 0.7353, 0.3679], ["O", 0.161, 0.3805, 0.6607], ["P", 0.2893, 0.9756, 0.7695], ["O", 0.4405, 0.2265, 0.6294], ["O", 0.403, 0.9467, 0.8277], ["P", 0.5832, 0.5267, 0.2182], ["O", 0.6398, 0.4004, 0.6318]]}, "run_times": ["r²SCAN and HSE06 on the channel's crystal in our DFT code (8 atoms): 8 s on 16 vCPUs (Intel Xeon).", "melt, quench and vibrations of the glass with PET-MAD, 6 runs (97 atoms): 1,382 to 1,600 s each on 4 vCPUs (Intel Xeon).", "r²SCAN relaxation of the glass in our DFT code, 6 runs (97 atoms): 330 to 1,304 s each on 16 vCPUs (Intel Xeon).", "levels of the glass in our DFT code, once with HSE06 and twice with dielectric-dependent PBE0, 6 runs (97 atoms): 269 to 542 s each on 16 vCPUs (AMD EPYC, Intel Xeon).", "melt and quench of the insulator on the channel with PET-MAD, 10 runs (272 atoms): 745 to 1,387 s each on 16 vCPUs (AMD EPYC, Intel Xeon).", "r²SCAN relaxation of the stack in our DFT code, 10 runs (368 atoms): 270 to 1,021 s each on 16 vCPUs (AMD EPYC, Intel Xeon)."]}